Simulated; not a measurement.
{"formula": "ErPO4", "space_group": "I4_1/amd", "property": "relaxed structure and ground state", "method": {"name": "SCAN", "program": "VASP 6.6.1", "in_general": "The crystal is relaxed with density functional theory in VASP, a plane-wave PAW code, using SCAN, a meta-GGA functional, with spin. DFT starts from a learned potential's guess (PET-MAD or PET-OMat) where that lies near the starting structure, and from the starting structure too where the guess goes far. A few collinear magnetic orders are tried wherever a moment survives, and the relaxation keeps the starting symmetry unless such an order lowers it. All this is at 0 K, for perfectly ordered crystals, without zero-point energy, spin–orbit coupling, a Hubbard U or long-range dispersion forces. VASP gives the energies, forces and stresses, and our own optimiser moves the atoms and the cell, with the stress corrected for the finite cutoff.", "caveats": ["Holding 4f in the core can leave false steps in formation energy against La and Lu, which keep it in the valence. We haven't measured them in SCAN. A frozen 4f shell overstates the lanthanides' contraction. In our r²SCAN tests against measured cells, insulators' volumes were typically 2% too large with Pr or Nd and 1 to 2% too small with Dy to Tm, against 0.5% too large with Y, La or Lu.", "Our PAW files hold the 4f electrons of Er in the core, as those of a trivalent ion, so its 4f moments and levels are left out unless a method treats that shell by name."]}, "notes": ["Er is calculated as trivalent, with its 4f electrons held in the core, so their moment and levels are left out.", "Holding 4f in the core can leave false steps in formation energy against La and Lu, which keep it in the valence. We haven't measured them in SCAN. A frozen 4f shell overstates the lanthanides' contraction. In our r²SCAN tests against measured cells, insulators' volumes were typically 2% too large with Pr or Nd and 1 to 2% too small with Dy to Tm, against 0.5% too large with Y, La or Lu."], "structure": {"origin_choice": 2, "cell": {"a": 6.804, "c": 5.956}, "sites": [["Er", "4a", 0, 0.75, 0.125], ["P", "4b", 0, 0.25, 0.375], ["O", "16h", 0, 0.0737, 0.2136]], "relaxed_in": "SCAN", "starting_structure": "a measured one from the Crystallography Open Database", "before_relaxation": {"space_group": "I4_1/amd", "origin_choice": 2, "cell": {"a": 6.851, "c": 5.997}, "sites": [["Er", "4a", 0, 0.75, 0.125], ["P", "4b", 0, 0.25, 0.375], ["O", "16h", 0, 0.0743, 0.216]]}}, "values": {"volume_Å3_per_atom": 11.49, "density_g_per_cm3": 6.32, "formation_energy_eV_per_atom": -3.339, "band_gap_eV": 6.9, "least_direct_gap_eV": 6.9, "magnetic_order_without_4f_moments": "none"}, "measured": ["Measured at an unlisted temperature: a = 6.851 Å and c = 5.997 Å (Ni et al., American Mineralogist 80, 21, 1995; COD 9001658). The relaxed volume is 2.0% smaller. In the measured cell, the relaxed fractional coordinates put every atom within 0.02 Å of its measured place."], "notes_on_the_results": {"notes": ["Relaxed ErPO₄: space group I4_1/amd, 12 atoms in the primitive cell, 11.49 Å³ per atom, 6.32 g/cm³", "Neighbours: Er has 8 O (4 at 2.26 and 4 at 2.35 Å) [distorted ErO₈ triangular dodecahedron]. P has 4 O at 1.54 Å. O has 1 P at 1.54 Å and 2 Er at 2.26 and 2.35 Å. The shortest Er–Er distance is 3.71 Å.", "Formation energy: −3.339 eV per atom, from hcp Er (space group P6_3/mmc, with weak ferromagnetic 5d moments in SCAN), black P (space group Cmce; measured enthalpies usually start from red P or else from white P, which lies higher) and O₂ molecules.", "Magnetism: no moments survive from a start with parallel spins. Er's 4f moment is left out, since its 4f electrons are held in the core.", "Band gap (SCAN): 6.90 eV, direct, at Γ."]}, "run_times": {"this_calculation": ["VASP, SCAN single point, 2 runs (12 atoms): 1.8 min (144 k-points) and 2.9 min (32 k-points, spin-polarised, light settings) on 4 vCPUs (AMD EPYC).", "The learned potential PET-OMat, finite-difference Hessian to precondition DFT's relaxation (12 atoms): 9 s on 4 vCPUs (AMD EPYC).", "VASP, SCAN relaxation (12 atoms, 32 k-points, 3 steps): 3.8 min on 4 vCPUs (AMD EPYC).", "VASP, SCAN single point with band energies (12 atoms, 4×4×4 k-mesh, bands at 53 k-points): 4.8 min on 4 vCPUs (AMD EPYC).", "Together these used 54 vCPU-minutes."]}}